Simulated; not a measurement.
{"formula": "SrAg2GeS4", "space_group": "I222", "property": "lattice thermal conductivity", "of": {"temperature_K": 600}, "method": {"name": "the phonons' Boltzmann equation with three-phonon, four-phonon and isotope scattering, and wave-like tunnelling between branches, on forces from r²SCAN", "program": "The DFT code, phono3py 4.13 and FourPhonon 1.3, with our own scripts for the force constants", "known_error": "In our tests near 300 K, some in PBEsol, crystals that were too anharmonic for this method or had imaginary modes came out at 0.3 to 4 times the measured value."}, "notes": ["The crystal is taken as perfectly ordered, and any mixing of its elements on one kind of site, as in a solid solution, would usually lower the conductivity, and greatly if their masses differ widely.", "Wavevectors q are in the reciprocal axes of the conventional cell.", "The remaining notes are on the crystal's structure and ground state.", "r²SCAN puts Cu's and Ag's filled d levels too high, so such a compound's gap is typically 0.6 to 1.1 eV too narrow, and can close."], "caution": "Some of these results are doubtful; see the notes after them.", "structure": {"cell": {"a": 6.799, "b": 6.93, "c": 7.682}, "sites": [["Ag", "4i", 0, 0, 0.3013], ["Sr", "2b", 0.5, 0, 0], ["Ge", "2d", 0, 0.5, 0], ["S", "8k", 0.189, 0.3126, 0.8355]], "relaxed_in": "r²SCAN", "starting_structure": "a calculated one, made by putting other elements into a structure from the Materials Project or the Crystallography Open Database and relaxing it with the learned potential PET-OMat"}, "values": {"conductivity_W_per_m_K": null}, "ground_state": {"method": "r²SCAN", "program": "dft", "energy_above_hull_meV_per_atom": 0, "magnetic_order": "none"}, "notes_on_the_results": {"notes": ["The conductivity isn't settled, since at 600 K the calculated widths of its phonons are on average 20.7% of their frequencies, counting none as over 100%, and we trust this perturbation theory only up to 8%. Without four-phonon scattering, whose calculated rates are unsure once they are so high, the mean width would be 9.5%. The fitted force constants give no imaginary phonon.", "The solution itself came to 0.44 W/(m K), as a mean over directions. That and the figures below may be far off, and count as no values. In our tests, crystals that were too anharmonic mostly came out at 0.4 to 0.9 times their measured conductivities, but CuI at 4 times. The force constants were fitted to the forces in 178 randomly displaced supercells, with Born charges found by perturbation theory with r²SCAN.", "By direction, the solution came to 0.57 W/(m K) along a, 0.36 along b and 0.40 along c.", "The heat capacity is 1.79 MJ/(m³ K). In displacements as large as classical thermal motion's, the cubic forces are 29% of the harmonic ones. The strongest bonds set that figure, which says little of a loosely held atom. Over all the modes, most of which carry little heat, the phonons' widths are on average 20.7% of their frequencies, and would be 9.5% without four-phonon scattering. Four-phonon collisions make 29% of the scattering of those that carry the heat.", "Half of the heat is carried by phonons below 30 cm⁻¹, and nine tenths below 166, in a spectrum that reaches 407 and whose widest gap runs from 281 to 357. Half is carried by free paths of over 4.0 nm, in modes that hold 0.56% of the heat capacity. Half is carried by phonons that are faster than 1.8 km/s, and half by those that live longer than 2.2 ps. These medians follow whichever modes still carry the heat, so more scattering can raise them.", "By frequency, in steps of 25 cm⁻¹ from zero, the shares of the heat are 36, 32, 7, 8, 3, 2, 3, 1, 2 and 3%, with 4% above 250. By branch, counted from the lowest at each wavevector, the first 6 carry 18, 29, 20, 0, 1 and 2%, and the other 18 together 29%.", "These are the 8 modes with the largest shares of the heat on this mesh of 1,458 wavevectors, each with its number of equivalent wavevectors, its frequency, speed and lifetime, and their joint share: branch 2 at q = (0, 0, 1/9), ×2, 10 cm⁻¹, 2.0 km/s, 45 ps, 4.2%; branch 3 at q = (1/9, 0, 0), ×2, 26 cm⁻¹, 4.6 km/s, 6.4 ps, 3.8%; branch 3 at q = (1/9, 0, 1/9), ×4, 30 cm⁻¹, 4.1 km/s, 4.8 ps, 3.5%; branch 1 at q = (0, 0, 1/9), ×2, 9 cm⁻¹, 1.9 km/s, 29 ps, 2.5%; branch 2 at q = (1/9, 1/9, 0), ×4, 16 cm⁻¹, 1.9 km/s, 14 ps, 2.4%; branch 2 at q = (1/9, 1/9, 1/9), ×8, 19 cm⁻¹, 1.9 km/s, 7.7 ps, 2.1%; branch 3 at q = (1/9, 1/9, 1/9), ×8, 36 cm⁻¹, 3.6 km/s, 2.0 ps, 2.1%; branch 3 at q = (0, 0, 1/9), ×2, 17 cm⁻¹, 3.1 km/s, 8.8 ps, 2.0%. The modes nearest Γ also stand for the longer waves that the mesh misses, so their shares, and those of the lowest frequencies, depend on the mesh. The four-phonon rates are sampled at random, so the lifetime and share of a mode that is scattered mostly that way can be far off.", "It would be 26% higher without four-phonon scattering, the same with one isotope of each element, and the same by relaxation times. Tunnelling between modes gives 50% of it, or 0.22 W/(m K), which is left out of the shares of the heat above. Our own correction for the longest sound waves, which phono3py's mesh samples poorly, gives 7% of the conductivity. In grains of 100 nm, whose walls scatter every phonon, it is 0.42 W/(m K), or 95% as much. That includes 0.22 W/(m K) of tunnelling, which was calculated again with the walls' scattering added to the modes' widths. Of the heat in those grains, tunnelling aside, half is carried below 33 cm⁻¹ and nine tenths below 196, and the lowest three branches carry 63%. With tunnelling, the conductivity within such a grain is 0.55 W/(m K) along a, 0.34 along b and 0.37 along c. Tunnelling isn't calculated again for the mean values without four-phonon scattering and with one isotope of each element, but is held at 0.22 W/(m K).", "By the fitted force constants, the lowest optical mode at Γ is 53 cm⁻¹, moving the atoms mostly along c, with 56% of its kinetic energy on Ag, 21% on Sr and 16% on S; and the lowest mode of the waves that double the cell, at the zone-boundary point q = (0, 0, 1), is 33 cm⁻¹, moving the atoms mostly along c, with 100% of its kinetic energy on Ag. Under 40 cm⁻¹ the fit can be off by tens of cm⁻¹, and can hide a weak instability. A mode can be low because its atoms are heavy, so these shares needn't show which atom is held most loosely.", "At 600 K its phonons are strongly damped. Heat then also shifts their frequencies, which is left out, and can change the value by a third or more.", "A separate calculation of its harmonic spectrum, by frozen waves, found no imaginary mode at its own wavevectors."]}, "run_times": {"this_property": ["Drawing of randomly displaced supercells: 2 s on 4 vCPUs (Intel Xeon).", "r²SCAN single point, 82 runs: from 7 s to 15 s (both of those: 40 atoms, 9 k-points) on 16 vCPUs (AMD EPYC), summing to 14 min.", "r²SCAN single point, 100 runs: from 14 s (24 atoms, 12 k-points) to 34 s (32 atoms, 12 k-points) on 4 vCPUs (AMD EPYC), summing to 38 min.", "r²SCAN DFPT permittivity and Born charges with their ground state (8 atoms, 5×5×5 k-mesh, further k-points of its own for the field's response): 27 s on 16 vCPUs (AMD EPYC).", "phono3py and FourPhonon, phonon Boltzmann transport with three-phonon scattering and randomly sampled four-phonon processes, after a fit of force constants to given forces (8 atoms, 1,458 three-phonon q-points): 4.2 min on 16 vCPUs (AMD EPYC).", "Together these used 7.5 vCPU-hours."]}}